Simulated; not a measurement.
{"material": "amorphous Y₀.₉La₀.₁O₁.₅ on Si₃Ge", "family": "amorphous insulators on silicon, germanium and other cubic channels", "design": {"channel": "Si3Ge", "host": "Y", "guest": "La", "share": 0.1, "nitrogen": 0}, "what": "one periodic stack of amorphous Y₀.₉La₀.₁O₁.₅ and Si₃Ge(001), with two interfaces", "formula": "La4Y40Ge24O82Si64", "method": "A stack is periodic, with two abrupt interfaces on Si₃Ge(001), and has no native oxide, interlayer, hydrogen or fixed charge. The insulator has just enough extra anions to take the electrons of the faces' cut bonds. The channel is an unstrained, ordered cell of eight atoms, and not a random alloy. The insulator was melted and quenched between the faces by the learned potential PET-MAD, with every mass set to 25 u, under restraints that keep the channel whole, its back bonds free of anions, the anions apart and the film unpolarised. Then r²SCAN relaxed it for up to about eight steps at one k-point, with the channel's inner planes held, and lined up the two sides by the potentials at their atoms. The insulator's edges are medians over 6 cells of the glass alone, which PET-MAD quenched and r²SCAN relaxed. They are from PBE0 with 1/ε∞ of exact exchange, in one snapshot of PET-MAD's zero-point and 300 K vibrations. The channel's edges are HSE06's at r²SCAN's lattice, with the valence edge raised as spin–orbit coupling raises r²SCAN's. The code is our DFT code, but for the channel's lattice and spin–orbit shift and the glass's ε∞, which are VASP's.", "check_against_measurements": {"summary": "This method failed its check, against internal photoemission from one group on 12 channels and photoemission from seven groups on silicon. Between channels, a change in the insulator's conduction edge over the channel's valence edge was 0.68 eV off (root mean square), where 0.5 was allowed and predicting no change gives 0.70. A change of insulator was 0.69 eV off for electrons, against 0.64, and 0.87 for holes, against 0.92. Without silica, both were about twice as far off as predicting no change. Against internal photoemission, the conduction edges of insulators other than silica lay 0.5 eV too low on silicon, on average, and 0.5 eV too high on germanium. Barriers for holes were 0.7 eV too high on average, and Al₂O₃'s and HfO₂'s on silicon 0.9 to 2.3 eV too high. Nine of the alloy channels weren't compared, SiGe among them. The channel's gap, which the barrier for electrons subtracts, is unchecked, as are the density, the permittivity and the bonds.", "properties": {}}, "caveats": ["The potential feels no long-range field, and it sets where the ions near the interface end up, and so the interface's dipole. Melting eight pairs again in r²SCAN moved their mean barriers by up to 0.7 eV, and the standard errors leave that out.", "A stack has a gap if r²SCAN gives it over 0.3 eV at its one k-point. The others are averaged in, and the mean is unsound if they are the majority.", "By our own rule, a cell is partly crystallised if its cations' strongest Bragg peak is over half a perfect crystal's. Glassy ones have 0.15 to 0.4 of it, and some lie between.", "The hybrid's gaps of these glasses can miss those of real films by about 2 eV either way. Silica's is 9.9 eV against a measured 8.9 (Afanas'ev and Stesmans, 2000)."], "against_photoemission": "This very pair wasn't compared. In the check's Y₂O₃ on Si, the insulator's conduction edge over the channel's valence edge is 0.13 eV below the median of 2 series of measurements (whose values span 0.4 eV), and the barrier for holes is 0.14 eV below the median of 2 series of measurements (whose values span 0.8 eV). This design may miss by another amount.", "this_stack": {"electron_barrier_ev": 2.127, "hole_barrier_ev": 2.52, "r2scan_gap_at_one_k_point_ev": 1.075}, "mean_of_all_stacks": {"electron_barrier_ev": 1.807, "hole_barrier_ev": 2.84, "percent_with_a_gap": 100.0}, "partly_crystallised": false, "strongest_bragg_peak_of_the_cations": 0.29, "mean_atom_of_the_channel_faces": {"bonds_to_insulator_anions": 2.0, "bonds_to_insulator_cations": 0.0, "bonds_along_the_face": 0.0, "share_with_under_four_bonds": 0.0}, "largest_force_left_ev_angstrom": 0.073, "quench_ps": 13.8, "structure_from_learned_potential": {"lattice_angstrom": [[10.99, 0.0, 0.0], [0.0, 10.99, 0.0], [0.0, 0.0, 31.705]], "sites_fractional": [["Si", 0.0106, 0.0426, 0.4346], ["Si", 0.2343, 0.2279, 0.4358], ["Si", 0.028, 0.5201, 0.4395], ["Si", 0.2266, 0.7414, 0.4404], ["Si", 0.5385, 0.023, 0.4367], ["Si", 0.7305, 0.2455, 0.4342], ["Si", 0.5168, 0.5316, 0.4347], ["Si", 0.735, 0.7374, 0.4322], ["Ge", 0.1296, 0.3773, 0.3932], ["Si", 0.3806, 0.1216, 0.3947], ["Ge", 0.1157, 0.8805, 0.3958], ["Si", 0.3719, 0.6394, 0.3945], ["Ge", 0.6114, 0.3763, 0.3914], ["Si", 0.8761, 0.1449, 0.3899], ["Ge", 0.6302, 0.8812, 0.3898], ["Si", 0.8828, 0.6251, 0.3942], ["Si", 0.0038, 0.2587, 0.3464], ["Ge", 0.2515, 0.9977, 0.3493], ["Si", 0.9997, 0.7514, 0.3486], ["Ge", 0.2561, 0.5047, 0.3484], ["Si", 0.4942, 0.2473, 0.3474], ["Ge", 0.7587, 0.0073, 0.3464], ["Si", 0.4988, 0.7537, 0.3478], ["Ge", 0.7524, 0.5002, 0.3487], ["Si", 0.1236, 0.1264, 0.3033], ["Si", 0.3764, 0.3736, 0.3033], ["Si", 0.1236, 0.6264, 0.3033], ["Si", 0.3764, 0.8736, 0.3033], ["Si", 0.6236, 0.1264, 0.3033], ["Si", 0.8764, 0.3736, 0.3033], ["Si", 0.6236, 0.6264, 0.3033], ["Si", 0.8764, 0.8736, 0.3033], ["Si", 0.9986, 0.0014, 0.2609], ["Si", 0.2514, 0.2486, 0.2609], ["Si", 0.9986, 0.5014, 0.2609], ["Si", 0.2514, 0.7486, 0.2609], ["Si", 0.4986, 0.0014, 0.2609], ["Si", 0.7514, 0.2486, 0.2609], ["Si", 0.4986, 0.5014, 0.2609], ["Si", 0.7514, 0.7486, 0.2609], ["Ge", 0.1236, 0.3736, 0.2176], ["Si", 0.3764, 0.1264, 0.2176], ["Ge", 0.1236, 0.8736, 0.2176], ["Si", 0.3764, 0.6264, 0.2176], ["Ge", 0.6236, 0.3736, 0.2176], ["Si", 0.8764, 0.1264, 0.2176], ["Ge", 0.6236, 0.8736, 0.2176], ["Si", 0.8764, 0.6264, 0.2176], ["Si", 0.9986, 0.2486, 0.1733], ["Ge", 0.2514, 0.0014, 0.1733], ["Si", 0.9986, 0.7486, 0.1733], ["Ge", 0.2514, 0.5014, 0.1733], ["Si", 0.4986, 0.2486, 0.1733], ["Ge", 0.7514, 0.0014, 0.1733], ["Si", 0.4986, 0.7486, 0.1733], ["Ge", 0.7514, 0.5014, 0.1733], ["Si", 0.1236, 0.1264, 0.13], ["Si", 0.3764, 0.3736, 0.13], ["Si", 0.1236, 0.6264, 0.13], ["Si", 0.3764, 0.8736, 0.13], ["Si", 0.6236, 0.1264, 0.13], ["Si", 0.8764, 0.3736, 0.13], ["Si", 0.6236, 0.6264, 0.13], ["Si", 0.8764, 0.8736, 0.13], ["Si", 0.9995, 0.9986, 0.0887], ["Si", 0.2471, 0.2521, 0.0881], ["Si", 0.9944, 0.5051, 0.0859], ["Si", 0.2507, 0.7504, 0.0879], ["Si", 0.4988, 0.0019, 0.0848], ["Si", 0.7489, 0.2511, 0.0875], ["Si", 0.5019, 0.5004, 0.0891], ["Si", 0.7472, 0.753, 0.0855], ["Ge", 0.1112, 0.3676, 0.0438], ["Si", 0.3754, 0.1364, 0.0442], ["Ge", 0.1207, 0.8698, 0.0444], ["Si", 0.3819, 0.6284, 0.0476], ["Ge", 0.6198, 0.3734, 0.0438], ["Si", 0.8757, 0.1247, 0.0472], ["Ge", 0.6168, 0.8714, 0.0378], ["Si", 0.8748, 0.6342, 0.0411], ["Si", 0.0069, 0.2212, 0.0], ["Ge", 0.2305, 0.0228, 0.004], ["Si", 0.9798, 0.7739, 0.9967], ["Ge", 0.263, 0.4879, 0.0082], ["Si", 0.4714, 0.2781, 0.999], ["Ge", 0.7691, 0.9952, 0.9981], ["Si", 0.5097, 0.7186, 0.9963], ["Ge", 0.7333, 0.5165, 0.9987], ["Y", 0.7349, 0.7205, 0.702], ["O", 0.58, 0.6688, 0.5615], ["O", 0.8961, 0.8933, 0.985], ["O", 0.1274, 0.1288, 0.4521], ["Y", 0.3643, 0.9738, 0.5278], ["O", 0.2247, 0.631, 0.7205], ["O", 0.5556, 0.0161, 0.6549], ["O", 0.1298, 0.5699, 0.8009], ["O", 0.9555, 0.2179, 0.8265], ["O", 0.1164, 0.131, 0.9842], ["Y", 0.7454, 0.1481, 0.813], ["Y", 0.0901, 0.7717, 0.5332], ["O", 0.8113, 0.9115, 0.6792], ["O", 0.2231, 0.5575, 0.9608], ["Y", 0.6066, 0.6969, 0.9], ["O", 0.7626, 0.0554, 0.9461], ["La", 0.6699, 0.5237, 0.6169], ["O", 0.2933, 0.2873, 0.4783], ["Y", 0.1729, 0.4047, 0.523], ["O", 0.7123, 0.4872, 0.6898], ["O", 0.1232, 0.6343, 0.4533], ["O", 0.4912, 0.1794, 0.7203], ["O", 0.2001, 0.2591, 0.8955], ["La", 0.2996, 0.4412, 0.901], ["O", 0.4919, 0.5493, 0.7434], ["Y", 0.0021, 0.0685, 0.5407], ["O", 0.2693, 0.1568, 0.6325], ["O", 0.8082, 0.1399, 0.548], ["O", 0.7721, 0.7545, 0.9211], ["O", 0.3706, 0.3792, 0.9832], ["Y", 0.3996, 0.6267, 0.6828], ["O", 0.171, 0.5924, 0.5482], ["Y", 0.9981, 0.5608, 0.6144], ["O", 0.6885, 0.9273, 0.5828], ["Y", 0.184, 0.9176, 0.6226], ["Y", 0.8694, 0.8572, 0.6127], ["O", 0.5152, 0.9541, 0.4811], ["O", 0.8299, 0.6747, 0.6361], ["O", 0.0422, 0.2457, 0.6892], ["Y", 0.6707, 0.0386, 0.7148], ["O", 0.6395, 0.8563, 0.7474], ["O", 0.3707, 0.8332, 0.5746], ["O", 0.1695, 0.9612, 0.5485], ["Y", 0.0152, 0.0286, 0.8118], ["O", 0.0082, 0.5341, 0.6818], ["O", 0.4436, 0.4496, 0.8409], ["Y", 0.2437, 0.7524, 0.9356], ["O", 0.9758, 0.4262, 0.7517], ["O", 0.5405, 0.2333, 0.9575], ["O", 0.9155, 0.88, 0.5444], ["Y", 0.8977, 0.5919, 0.8996], ["O", 0.8607, 0.0682, 0.758], ["La", 0.3797, 0.1742, 0.7867], ["O", 0.8333, 0.966, 0.8415], ["O", 0.2681, 0.6314, 0.8809], ["Y", 0.6368, 0.4289, 0.8282], ["O", 0.8479, 0.5495, 0.5536], ["Y", 0.5303, 0.8426, 0.6169], ["Y", 0.4947, 0.8779, 0.7923], ["Y", 0.8546, 0.3487, 0.5377], ["O", 0.1656, 0.4128, 0.6273], ["O", 0.4919, 0.5039, 0.4846], ["O", 0.8929, 0.3738, 0.618], ["O", 0.6625, 0.311, 0.7755], ["Y", 0.9544, 0.0561, 0.6946], ["O", 0.7718, 0.4633, 0.9475], ["Y", 0.1542, 0.7421, 0.8347], ["O", 0.5985, 0.7956, 0.8433], ["O", 0.216, 0.0806, 0.8234], ["O", 0.4501, 0.7501, 0.9509], ["O", 0.0166, 0.4464, 0.8752], ["Y", 0.2296, 0.8428, 0.7344], ["O", 0.3631, 0.4168, 0.6874], ["Y", 0.0177, 0.6232, 0.7455], ["O", 0.1928, 0.8654, 0.8845], ["Y", 0.7868, 0.7769, 0.8166], ["O", 0.0038, 0.4502, 0.4836], ["O", 0.0517, 0.267, 0.5497], ["O", 0.3587, 0.9884, 0.7487], ["Y", 0.2224, 0.0542, 0.8929], ["O", 0.0275, 0.0543, 0.8898], ["O", 0.953, 0.7458, 0.8596], ["Y", 0.5573, 0.3726, 0.7127], ["O", 0.0651, 0.7671, 0.6041], ["La", 0.6648, 0.1602, 0.609], ["O", 0.6509, 0.3911, 0.5499], ["O", 0.3302, 0.7543, 0.7928], ["Y", 0.897, 0.9064, 0.9061], ["O", 0.4757, 0.1354, 0.5506], ["O", 0.0296, 0.731, 0.951], ["O", 0.1319, 0.9626, 0.6897], ["Y", 0.0686, 0.3798, 0.8062], ["O", 0.7569, 0.7753, 0.4813], ["O", 0.771, 0.3237, 0.4742], ["Y", 0.3386, 0.5487, 0.786], ["O", 0.5623, 0.3287, 0.6379], ["O", 0.2445, 0.3576, 0.7709], ["Y", 0.6887, 0.5903, 0.5149], ["Y", 0.3662, 0.3563, 0.621], ["O", 0.7331, 0.5834, 0.8575], ["O", 0.5774, 0.7028, 0.661], ["Y", 0.7228, 0.2571, 0.9355], ["Y", 0.0755, 0.2392, 0.6212], ["O", 0.7154, 0.2791, 0.8692], ["O", 0.8371, 0.6824, 0.7598], ["O", 0.2786, 0.9602, 0.9563], ["O", 0.9323, 0.013, 0.4763], ["O", 0.6391, 0.1313, 0.452], ["Y", 0.7439, 0.9574, 0.5173], ["O", 0.6109, 0.6172, 0.9817], ["O", 0.927, 0.2648, 0.9599], ["O", 0.6369, 0.6232, 0.4412], ["O", 0.3452, 0.848, 0.666], ["O", 0.411, 0.561, 0.618], ["Y", 0.8712, 0.3675, 0.6922], ["Y", 0.3767, 0.0599, 0.6817], ["Y", 0.0048, 0.2556, 0.8938], ["O", 0.0009, 0.0396, 0.6165], ["O", 0.777, 0.1786, 0.678], ["O", 0.5579, 0.0678, 0.8059], ["O", 0.0729, 0.8435, 0.7783], ["Y", 0.1684, 0.4113, 0.7021], ["Y", 0.3798, 0.6207, 0.5563], ["O", 0.3579, 0.406, 0.552], ["Y", 0.4941, 0.3074, 0.5163], ["O", 0.264, 0.7968, 0.4863]]}, "structure_after_r2scan": {"lattice_angstrom": [[10.99, 0.0, 0.0], [0.0, 10.99, 0.0], [0.0, 0.0, 31.705]], "sites_fractional": [["Si", 0.0108, 0.0356, 0.4331], ["Si", 0.2365, 0.2205, 0.4337], ["Si", 0.0325, 0.5121, 0.438], ["Si", 0.2238, 0.7382, 0.4376], ["Si", 0.54, 0.0192, 0.4355], ["Si", 0.7288, 0.2457, 0.4334], ["Si", 0.5164, 0.5234, 0.4344], ["Si", 0.7361, 0.7262, 0.4314], ["Ge", 0.1331, 0.3727, 0.3917], ["Si", 0.382, 0.1163, 0.3933], ["Ge", 0.1143, 0.877, 0.3935], ["Si", 0.3727, 0.6357, 0.3946], ["Ge", 0.611, 0.3736, 0.3899], ["Si", 0.8759, 0.1426, 0.3904], ["Ge", 0.6345, 0.8768, 0.39], ["Si", 0.8845, 0.618, 0.3936], ["Si", 0.0024, 0.2566, 0.3461], ["Ge", 0.2506, 0.9966, 0.348], ["Si", 0.9977, 0.7477, 0.3476], ["Ge", 0.2568, 0.5043, 0.3475], ["Si", 0.4935, 0.2448, 0.3464], ["Ge", 0.7589, 0.0068, 0.3461], ["Si", 0.4991, 0.7526, 0.3479], ["Ge", 0.7515, 0.4993, 0.3478], ["Si", 0.1236, 0.1264, 0.3033], ["Si", 0.3764, 0.3736, 0.3033], ["Si", 0.1236, 0.6264, 0.3033], ["Si", 0.3764, 0.8736, 0.3033], ["Si", 0.6236, 0.1264, 0.3033], ["Si", 0.8764, 0.3736, 0.3033], ["Si", 0.6236, 0.6264, 0.3033], ["Si", 0.8764, 0.8736, 0.3033], ["Si", 0.9986, 0.0014, 0.2609], ["Si", 0.2514, 0.2486, 0.2609], ["Si", 0.9986, 0.5014, 0.2609], ["Si", 0.2514, 0.7486, 0.2609], ["Si", 0.4986, 0.0014, 0.2609], ["Si", 0.7514, 0.2486, 0.2609], ["Si", 0.4986, 0.5014, 0.2609], ["Si", 0.7514, 0.7486, 0.2609], ["Ge", 0.1236, 0.3736, 0.2176], ["Si", 0.3764, 0.1264, 0.2176], ["Ge", 0.1236, 0.8736, 0.2176], ["Si", 0.3764, 0.6264, 0.2176], ["Ge", 0.6236, 0.3736, 0.2176], ["Si", 0.8764, 0.1264, 0.2176], ["Ge", 0.6236, 0.8736, 0.2176], ["Si", 0.8764, 0.6264, 0.2176], ["Si", 0.9986, 0.2486, 0.1733], ["Ge", 0.2514, 0.0014, 0.1733], ["Si", 0.9986, 0.7486, 0.1733], ["Ge", 0.2514, 0.5014, 0.1733], ["Si", 0.4986, 0.2486, 0.1733], ["Ge", 0.7514, 0.0014, 0.1733], ["Si", 0.4986, 0.7486, 0.1733], ["Ge", 0.7514, 0.5014, 0.1733], ["Si", 0.1236, 0.1264, 0.13], ["Si", 0.3764, 0.3736, 0.13], ["Si", 0.1236, 0.6264, 0.13], ["Si", 0.3764, 0.8736, 0.13], ["Si", 0.6236, 0.1264, 0.13], ["Si", 0.8764, 0.3736, 0.13], ["Si", 0.6236, 0.6264, 0.13], ["Si", 0.8764, 0.8736, 0.13], ["Si", 0.0016, 0.9963, 0.0887], ["Si", 0.2471, 0.251, 0.0873], ["Si", 0.9956, 0.5028, 0.0859], ["Si", 0.2513, 0.7497, 0.0876], ["Si", 0.499, 0.0012, 0.0847], ["Si", 0.7501, 0.249, 0.0869], ["Si", 0.5027, 0.4986, 0.0885], ["Si", 0.7466, 0.7522, 0.0857], ["Ge", 0.1103, 0.3661, 0.0426], ["Si", 0.3735, 0.1321, 0.0428], ["Ge", 0.1205, 0.8671, 0.043], ["Si", 0.3811, 0.6262, 0.0469], ["Ge", 0.6179, 0.3683, 0.0421], ["Si", 0.8786, 0.1212, 0.0471], ["Ge", 0.6177, 0.8704, 0.0379], ["Si", 0.8732, 0.6309, 0.0415], ["Si", 0.0074, 0.2172, 0.9989], ["Ge", 0.2296, 0.0192, 0.0015], ["Si", 0.9764, 0.7693, 0.9967], ["Ge", 0.261, 0.4874, 0.0075], ["Si", 0.4656, 0.275, 0.9969], ["Ge", 0.7729, 0.9889, 0.9994], ["Si", 0.5104, 0.7184, 0.9965], ["Ge", 0.7309, 0.5149, 0.9989], ["Y", 0.7409, 0.6918, 0.7015], ["O", 0.5935, 0.6414, 0.5601], ["O", 0.8948, 0.8869, 0.9815], ["O", 0.1285, 0.1221, 0.4486], ["Y", 0.3688, 0.9526, 0.5271], ["O", 0.229, 0.6039, 0.7204], ["O", 0.5596, 0.9916, 0.6541], ["O", 0.1463, 0.5435, 0.8034], ["O", 0.9585, 0.1954, 0.8216], ["O", 0.1178, 0.1298, 0.9815], ["Y", 0.7569, 0.1267, 0.8117], ["Y", 0.099, 0.7505, 0.5323], ["O", 0.815, 0.8862, 0.6777], ["O", 0.2191, 0.5532, 0.9593], ["Y", 0.6082, 0.6893, 0.9005], ["O", 0.7447, 0.0592, 0.9512], ["La", 0.6724, 0.4987, 0.6161], ["O", 0.2966, 0.2754, 0.4765], ["Y", 0.178, 0.3852, 0.5224], ["O", 0.7181, 0.4621, 0.6903], ["O", 0.1204, 0.6322, 0.451], ["O", 0.4931, 0.1578, 0.7192], ["O", 0.1858, 0.255, 0.8844], ["La", 0.2927, 0.431, 0.8999], ["O", 0.4961, 0.5285, 0.7408], ["Y", 0.0077, 0.0462, 0.5407], ["O", 0.2717, 0.1355, 0.6322], ["O", 0.8127, 0.1177, 0.5469], ["O", 0.7797, 0.7472, 0.9145], ["O", 0.3651, 0.3775, 0.982], ["Y", 0.404, 0.6017, 0.6811], ["O", 0.188, 0.5755, 0.5436], ["Y", 0.9994, 0.5377, 0.6156], ["O", 0.6942, 0.9034, 0.5821], ["Y", 0.1847, 0.8937, 0.6227], ["Y", 0.8729, 0.8317, 0.6116], ["O", 0.519, 0.9473, 0.4794], ["O", 0.8337, 0.6494, 0.635], ["O", 0.046, 0.2212, 0.688], ["Y", 0.6728, 0.0126, 0.7162], ["O", 0.6404, 0.826, 0.7435], ["O", 0.3846, 0.8059, 0.5708], ["O", 0.1754, 0.9393, 0.5501], ["Y", 0.02, 0.0046, 0.8068], ["O", 0.0091, 0.5114, 0.683], ["O", 0.4468, 0.4295, 0.8427], ["Y", 0.2421, 0.7468, 0.9361], ["O", 0.9972, 0.3974, 0.7521], ["O", 0.5255, 0.2339, 0.9531], ["O", 0.9222, 0.8591, 0.5433], ["Y", 0.8952, 0.5706, 0.9], ["O", 0.8634, 0.0441, 0.7559], ["La", 0.3894, 0.1483, 0.785], ["O", 0.8533, 0.9373, 0.8383], ["O", 0.2834, 0.6311, 0.8821], ["Y", 0.6412, 0.404, 0.8322], ["O", 0.8561, 0.5242, 0.5527], ["Y", 0.5365, 0.818, 0.6161], ["Y", 0.5017, 0.851, 0.7893], ["Y", 0.8576, 0.3246, 0.5384], ["O", 0.1684, 0.3925, 0.6262], ["O", 0.4966, 0.4889, 0.4842], ["O", 0.8958, 0.3487, 0.6184], ["O", 0.6623, 0.2901, 0.7782], ["Y", 0.955, 0.0317, 0.6921], ["O", 0.7663, 0.4595, 0.9476], ["Y", 0.163, 0.7227, 0.8343], ["O", 0.6007, 0.7774, 0.8418], ["O", 0.2215, 0.0527, 0.8218], ["O", 0.4503, 0.7513, 0.9511], ["O", 0.0073, 0.4307, 0.8718], ["Y", 0.2345, 0.8168, 0.7326], ["O", 0.3671, 0.3944, 0.6858], ["Y", 0.0245, 0.5959, 0.748], ["O", 0.1524, 0.8535, 0.8864], ["Y", 0.7923, 0.749, 0.8182], ["O", 0.0143, 0.4371, 0.4814], ["O", 0.0545, 0.2456, 0.5488], ["O", 0.3638, 0.9632, 0.7463], ["Y", 0.2098, 0.0497, 0.8914], ["O", 0.0196, 0.0518, 0.8909], ["O", 0.9616, 0.7097, 0.8566], ["Y", 0.5608, 0.3497, 0.7122], ["O", 0.0685, 0.7411, 0.603], ["La", 0.6715, 0.137, 0.6101], ["O", 0.6552, 0.3647, 0.5507], ["O", 0.3356, 0.732, 0.791], ["Y", 0.9351, 0.873, 0.902], ["O", 0.4776, 0.1157, 0.55], ["O", 0.0283, 0.7201, 0.9518], ["O", 0.1317, 0.9356, 0.6889], ["Y", 0.0884, 0.3505, 0.8082], ["O", 0.7624, 0.7574, 0.4807], ["O", 0.7678, 0.3239, 0.474], ["Y", 0.3479, 0.5262, 0.7851], ["O", 0.5654, 0.3026, 0.6381], ["O", 0.2614, 0.3307, 0.7697], ["Y", 0.7009, 0.566, 0.5129], ["Y", 0.3706, 0.3319, 0.62], ["O", 0.7296, 0.5645, 0.8584], ["O", 0.5824, 0.6778, 0.66], ["Y", 0.7162, 0.2506, 0.9394], ["Y", 0.0789, 0.2186, 0.6204], ["O", 0.7369, 0.2587, 0.8717], ["O", 0.8439, 0.6579, 0.7601], ["O", 0.2746, 0.9564, 0.9529], ["O", 0.9376, 0.9997, 0.4753], ["O", 0.6321, 0.135, 0.4504], ["Y", 0.7501, 0.9362, 0.5175], ["O", 0.6128, 0.619, 0.9804], ["O", 0.926, 0.2628, 0.9593], ["O", 0.6371, 0.6135, 0.4395], ["O", 0.347, 0.8232, 0.6637], ["O", 0.4226, 0.5348, 0.6164], ["Y", 0.8776, 0.3437, 0.6933], ["Y", 0.382, 0.037, 0.6804], ["Y", 0.9793, 0.2433, 0.8901], ["O", 0.0025, 0.017, 0.6158], ["O", 0.779, 0.1551, 0.6783], ["O", 0.578, 0.0395, 0.7971], ["O", 0.0803, 0.817, 0.7771], ["Y", 0.1735, 0.3875, 0.7022], ["Y", 0.3937, 0.5935, 0.5541], ["O", 0.363, 0.3818, 0.5512], ["Y", 0.5003, 0.2846, 0.5157], ["O", 0.2611, 0.7969, 0.4829]]}, "definitions": "The barrier for holes is the channel's valence edge less the insulator's, and that for electrons is the insulator's conduction edge less the channel's. By our own rule, the glass's valence edge passes over one filled level for every 20 anions, which in oxides usually puts it 0.2 to 0.7 eV under the highest, and with nitrogen can put it further. Its conduction edge passes over up to as many empty levels that are spread over fewer than ten atoms.", "run_times": ["r²SCAN and HSE06 on the channel's crystal in our DFT code (8 atoms): 120 s on 16 vCPUs (Intel Xeon).", "melt, quench and vibrations of the glass with PET-MAD, 6 runs (100 atoms): 885 to 1,551 s each on 4 vCPUs (AMD EPYC, Intel Xeon).", "r²SCAN relaxation of the glass in our DFT code, 6 runs (100 atoms): 104 to 495 s each on 16 vCPUs (AMD EPYC, Intel Xeon).", "levels of the glass in our DFT code, once with HSE06 and twice with dielectric-dependent PBE0, 6 runs (100 atoms): 211 to 516 s each on 16 vCPUs (AMD EPYC, Intel Xeon).", "melt and quench of the insulator on the channel with PET-MAD, 10 runs (214 atoms): 561 to 1,478 s each on 16 vCPUs (AMD EPYC, Intel Xeon).", "r²SCAN relaxation of the stack in our DFT code, 10 runs (214 atoms): 145 to 557 s each on 16 vCPUs (AMD EPYC, Intel Xeon)."]}